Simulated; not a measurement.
{"formula": "Cu3Ag", "space_group": "P-1", "property": "relaxed structure and formation energy", "method": {"name": "r²SCAN", "program": "dft", "known_error": "On alloys and other crystals with few anions or none in our tests, it missed measured formation enthalpies by 0.05 eV per atom and volumes by 1.5% on average. Its competing phases and elements may have used any of our builds. Put on one zero, their energies agreed within 0.13 meV per atom in nine of ten, but about one magnetic run in fifty ended in another state."}, "notes": ["A learned potential took the relaxation's first steps, and DFT finished it. No distortion of lower symmetry was looked for, except any that an order of spins or orbitals brings, so the crystal may be unstable against one.", "The hull is built from a list of measured and predicted phases of these elements, in the same method. Most of those were relaxed by a learned potential and then loosely by DFT, which in a few left the potential's cell as it was.", "In our tests the cohesive energies of 22 transition metals missed by 0.4 eV per atom on average, and a compound carries its elements' errors in proportion.", "The states at the Fermi level are averaged over about 0.1 eV.", "A label such as Cu1 counts that element's sites, in the structure's order.", "The formation energy is relative to fcc Cu and fcc Ag."], "values": {"formation_energy_eV_per_atom": 0.093, "energy_above_hull_meV_per_atom": 93, "cohesive_energy_eV_per_atom": 3.55, "band_gap_eV": 0.0, "states_at_fermi_level_per_eV_per_atom": 0.28, "unenhanced_sommerfeld_coefficient_mJ_per_K2_per_mol_of_atoms": 0.66, "density_g_per_cm3": 9.56, "volume_Å3_per_atom": 12.96, "magnetic_order": "none", "dimensions_of_bonding": 3, "is_polar": false, "nearest_neighbours_Å": {"Cu–Cu": 2.47, "Cu–Ag": 2.61}, "neighbours": {"Cu1": "8 Cu at 2.49 to 2.88 Å and 4 Ag at 2.61 to 2.77 Å [cuboctahedron]", "Cu2": "9 Cu at 2.47 to 2.88 Å and 3 Ag (1 at 2.62 and 2 at 2.68 Å) [cuboctahedron]", "Cu3": "9 Cu at 2.53 to 2.71 Å and 3 Ag (1 at 2.65, 1 at 2.68 and 1 at 2.72 Å) [cuboctahedron]", "Ag": "10 Cu at 2.61 to 2.77 Å and 2 Ag at 2.71 and 2.73 Å [cuboctahedron]"}, "lowest_mixture_of_other_formulas": [{"formula": "Cu", "share_of_atoms": 0.75}, {"formula": "Ag", "share_of_atoms": 0.25}], "energy_above_that_mixture_meV_per_atom": 93}, "structure": {"cell": {"a": 4.501, "b": 4.593, "c": 5.367, "alpha": 72.51, "beta": 89.7, "gamma": 78.92}, "sites": [["Cu", "2i", 0.1169, 0.2535, 0.2052], ["Cu", "2i", 0.1323, 0.261, 0.6676], ["Cu", "2i", 0.3705, 0.7617, 0.5582], ["Ag", "2i", 0.3582, 0.7543, 0.067]], "relaxed_in": "r²SCAN", "before_relaxation": {"source": "a calculated one from the Open Quantum Materials Database", "space_group": "P-1", "cell": {"a": 4.544, "b": 4.639, "c": 5.431, "alpha": 72.53, "beta": 89.8, "gamma": 78.72}, "sites": [["Cu", "2i", 0.1162, 0.2525, 0.2054], ["Cu", "2i", 0.1315, 0.2607, 0.668], ["Cu", "2i", 0.3715, 0.7614, 0.5586], ["Ag", "2i", 0.3592, 0.7537, 0.0677]]}}, "notes_on_the_results": {"notes": ["Another structure of this formula, one from OQMD in space group P4/nmm, lies 35 meV per atom below the crystal. That structure has a formation energy of 0.058 eV per atom and 12.9 Å³ per atom, and is listed with 8 atoms in its primitive cell. On its own mesh of k-points, that structure's gap is zero in r²SCAN.", "No lower state came from starting with parallel spins."]}, "run_times": {"relaxation_and_ground_state": ["The learned potential PET-MAD, first guess at the structure, which DFT may not use (8 atoms): 11 s on 4 vCPUs (Intel Xeon).", "r²SCAN single point, 2 runs (8 atoms): 18 s (320 k-points, light settings) and 22 s (100 k-points, spin-polarised) on 4 vCPUs (Intel Xeon).", "r²SCAN single point, 3 runs (8 atoms): from 10 s (320 k-points, spin-polarised, light settings) to 16 s (924 k-points) on 16 vCPUs (AMD EPYC), summing to 37 s.", "r²SCAN relaxation, 2 runs (8 atoms, 5 steps): 18 s (384 k-points) and 27 s (924 k-points) on 16 vCPUs (AMD EPYC).", "r²SCAN single point with band energies (8 atoms, 480 k-points, bands at 1,084 k-points): 19 s on 16 vCPUs (AMD EPYC).", "Together these used 30 vCPU-minutes."]}}